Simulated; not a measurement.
{"formula": "RbCmW2O8", "space_group": "C2/c", "property": "refractive index and optical absorption", "method": {"name": "r²SCAN by independent particles, moved to HSE06's gap, without excitons, local fields, phonons or spin–orbit coupling", "program": "dft", "known_error": "We have no test on magnets, and in our tests on 54 other crystals with direct gaps over 1.2 eV, it missed the refractive index measured below the gap by 3% on average."}, "notes": ["Spin–orbit coupling, which is left out, narrows the band gap by an estimated 0.65 eV, and may move the onsets by as much.", "The onsets share the error of HSE06's gap. We have no test on such magnets, and in our tests on four magnetic dioxides of actinides HSE06 missed the measured gap by 0.3 eV on average.", "Coordinates of k are in the reciprocal axes of the conventional cell.", "The remaining notes are on the crystal's structure and ground state.", "Nearly all the compounds of Cm from which the hull is built are copies of like elements' compounds, so a missing competing phase is likelier than usual.", "In a wide-gap oxide of Ti, V, Nb, Ta, Mo or W, the gap in r²SCAN is typically 0 to 15% below the measured edge of absorption, by our tests.", "With spin–orbit coupling a gap in r²SCAN is usually too narrow, so it needn't be nearer the real one than the gap without.", "r²SCAN can choose the wrong magnetic order, or give one to a crystal that really has none."], "values": {"refractive_index_at_long_wavelengths": 2.06, "electronic_permittivity": 4.24, "refractive_index_at_589_nm": 2.11, "refractive_index_at_589_nm_by_polarisation": {"at 57° from c": 2.07, "at 16° from a": 2.11, "along b": 2.13}, "birefringence_at_long_wavelengths": 0.05, "birefringence_at_589_nm": 0.055, "abbe_number": 33, "onset_of_direct_absorption_at_1_per_μm_eV": 5.0, "onset_above_band_gap_eV": 0.05, "onset_of_direct_absorption_at_10_per_μm_eV": 5.25, "direct_absorption_at_589_nm_per_μm": 0, "efficiency_of_an_ideal_solar_cell_0.5_μm_thick_by_direct_absorption_percent": 0.0}, "structure": {"cell": {"a": 10.807, "b": 10.636, "c": 7.65, "beta": 130.58}, "sites": [["Rb", "4e", 0, 0.1979, 0.25], ["Cm", "4e", 0, 0.7733, 0.25], ["W", "8f", 0.1929, 0.4992, 0.732], ["O", "8f", 0.0241, 0.3941, 0.9742], ["O", "8f", 0.1319, 0.0772, 0.6933], ["O", "8f", 0.1873, 0.4303, 0.4373], ["O", "8f", 0.2298, 0.1563, 0.1352]], "relaxed_in": "r²SCAN", "starting_structure": "a guess, made by putting other elements into another crystal's structure, with its cell estimated from like compounds, by learned potentials and a fit to DFT's volumes"}, "ground_state": {"method": "r²SCAN", "program": "dft", "energy_above_hull_meV_per_atom": 0, "magnetic_order": "antiferromagnetic"}, "notes_on_the_results": {"notes": ["Every transition is moved up by 1.45 eV, which makes the least direct gap 5.00 eV, as in HSE06. The band gap in HSE06 is 4.95 eV, and without phonons nothing is absorbed between the two.", "The transition across r²SCAN's least direct gap, at a point near k = (0, 0.63, 0), is weak: its Kane energy 2|p|²/m is 0.04 eV, as a mean over polarisations. The first transition at that point whose mean Kane energy is 1 eV or more lies 1.71 eV higher.", "The polarisations' onsets lie close together: their spread, from where one reaches 1 per μm to where all do, is 0.01 eV.", "Up to 12 eV, the mean ε₂, smoothed by 0.1 eV, has peaks of 7.2 at 6.8 eV and 4.7 at 11.1 eV.", "In a magnet one shift for all transitions is crude, and those within an ion's own shell, which colour many such crystals, are missing. If p, d or f levels of Cm and W form a band edge, spin–orbit coupling mixes them, which can brighten a weak or forbidden transition, though not one that parity forbids. r²SCAN misplaces the f levels of Cm, so the transitions from or to them are unreliable."]}, "run_times": {"this_property": ["HSE06 single point with band energies (24 atoms, 16 k-points, bands at 5 k-points, spin-polarised): 5.9 min on 16 vCPUs (Intel Xeon).", "r²SCAN single point with independent-particle optics, 2 runs (24 atoms, 5×5×5 k-mesh, spin-polarised): 2.7 min (1 k-point for the optics, 86 empty bands) and 29 min (116 empty bands, k·p interpolation between the k-points) on 16 vCPUs (Intel Xeon).", "Together these used 10 vCPU-hours."]}}